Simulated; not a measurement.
{"formula": "Al4SiC4", "space_group": "P6_3mc", "property": "spontaneous polarisation and its reversal", "method": {"name": "r²SCAN, by the Berry phase along a path from a relaxed non-polar structure, at 0 K", "program": "The DFT code, with our own scripts for that structure, the path, the branch and the barrier", "known_error": "The error of these figures isn't known, since our tests against measurement counted no such run."}, "notes": ["Of six far references that were found, DFT was given only the one that a learned potential, PET-OMat, chose after relaxing each itself. No value here is the potential's.", "The search can miss a real ferroelectric, as in our tests it did NaNO₂, which reverses by turning its groups.", "The remaining notes are on the crystal's structure and ground state.", "The gap in r²SCAN is typically 20 to 30% too narrow, by our tests."], "caution": "Some of these results are doubtful; see the notes after them.", "structure": {"cell": {"a": 3.276, "c": 21.689}, "sites": [["Al", "2a", 0, 0, 0], ["Al", "2b", "1/3", "2/3", 0.0849], ["Al", "2b", "1/3", "2/3", 0.3035], ["Al", "2b", "1/3", "2/3", 0.8956], ["Si", "2a", 0, 0, 0.1858], ["C", "2a", 0, 0, 0.1], ["C", "2a", 0, 0, 0.3488], ["C", "2b", "1/3", "2/3", 0.2132], ["C", "2b", "1/3", "2/3", 0.9836]], "relaxed_in": "r²SCAN", "starting_structure": "a measured one from the Crystallography Open Database"}, "values": {"spontaneous_polarisation_μC_per_cm2": null, "switching_barrier_upper_bound_meV_per_atom": null, "polar_well_depth_upper_bound_meV_per_atom": null, "ideal_switching_field_upper_bound_MV_per_cm": null}, "ground_state": {"method": "r²SCAN", "program": "dft", "energy_above_hull_meV_per_atom": 51, "magnetic_order": "none"}, "notes_on_the_results": {"notes": ["This run failed a check, so its figures are only in these notes, as calculated, and aren't given as values. The route that was found is so long and so high that it says little of the crystal's own polarisation.", "The polarisation came out as 168 μC/cm², along −c. The polarisation is the change from the reference, a non-polar structure halfway to the reversed crystal, on the one branch that the Berry phase follows over 11 points of a path from there to the crystal, which are interpolated and not relaxed. It is the charge that this route carries, and one that moves other atoms, or turns whole molecules, can give another size or the opposite sign.", "Relaxed with its symmetry held, the reference has space group P6_3/mmc, and came out 103 meV per atom above the crystal.", "With its own axes and origin, it has a = 3.282 Å and c = 21.451 Å, with Al at 4e (0, 0, 0.1508), Al at 4f (1/3, 2/3, 0.0466), Si at 2c (1/3, 2/3, 0.25), C at 2a (0, 0, 0), C at 2b (0, 0, 0.25) and C at 4f (1/3, 2/3, 0.1361).", "From the reference to the crystal, the crystal's sites move along the polarisation by Al1 +0.45, Al2 +0.86, Al3 +0.42, Al4 +0.69, Si +0.83, C1 +0.22, C2 −0.24, C3 +0.23 and C4 −0.21 Å, measured from the mean of the C atoms. The largest shift in any direction is 1.75 Å, of Al.", "Barrier to reversal: at most 273 meV per atom, at 45% of the way from the crystal to the reference. The points between the two are interpolated and not relaxed, so the hump may be far smaller or absent on a better path, and another route could be easier. Without the hump, the barrier would be the reference's own height.", "Ideal switching field: at most 86.6 MV/cm, from the path's steepest slope of the energy against the polarisation, with the whole crystal turning over at once. Real crystals switch at far lower fields, by moving the walls between domains, if they don't break down first.", "The path has a gap at every point that was calculated, and the reference's is 1.41 eV.", "The search found only far references, which take a large shear, or a shift of over 1.2 Å for some atom or 0.56 Å as a root mean square. A real crystal may well not switch by so long a route.", "The remaining notes are on the crystal's structure and ground state.", "Learned potentials relaxed some other structures of this formula and put them higher, and DFT didn't calculate them, so one may still be lower."]}, "run_times": {"this_property": ["The learned potential PET-OMat, screening of polarisation-switching paths (18 atoms, 6 paths): 46 s on 4 vCPUs (AMD EPYC).", "r²SCAN relaxation, 3 runs (18 atoms): from 7 s (48 k-points, 10 steps) to 9 s (192 k-points, 2 steps) on 16 vCPUs (AMD EPYC), summing to 23 s.", "r²SCAN single point with band energies (18 atoms, 48 k-points, bands at 93 k-points): 7 s on 16 vCPUs (AMD EPYC).", "r²SCAN single point with band energies (18 atoms, 48 k-points, bands at 20 k-points): 8 s on 4 vCPUs (AMD EPYC).", "r²SCAN single point with Berry-phase polarisation, 10 runs (18 atoms, 500 k-points): 22 to 41 s each on 16 vCPUs (AMD EPYC), summing to 5.1 min.", "r²SCAN single point with Berry-phase polarisation (18 atoms, 500 k-points): 37 s on 4 vCPUs (AMD EPYC).", "Together these used 96 vCPU-minutes."]}}